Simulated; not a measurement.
{"formula": "Mn5GeB2", "space_group": "I4/mcm", "property": "plasma frequency and Fermi velocity", "method": {"name": "r²SCAN", "program": "The DFT code and BoltzTraP2 26.3.1", "known_error": "In our tests on 28 metals, its plasma frequencies missed the measured ones by 13% in the median and were mostly too high, most of all in the magnets Fe and FeSn, at 1.7 and 2.6 times the measured."}, "notes": ["BoltzTraP2 interpolated the bands from 728 irreducible k-points. The sums over the Fermi surface are at 300 K, without spin–orbit coupling. The plasma frequency is Drude's, unscreened. All electrons are taken to have one mean free path λ, which isn't calculated. Correlations that make electrons heavier are left out.", "These are the figures of the magnetic order that is given, and can change much with that order.", "The remaining notes are on the crystal's structure and ground state.", "r²SCAN can give a metal moments that are too large, or that the real one lacks, and can choose the wrong order."], "structure": {"cell": {"a": 5.645, "c": 10.761}, "sites": [["Mn", "4c", 0, 0, 0], ["Mn", "16l", 0.1706, 0.6706, 0.1314], ["Ge", "4a", 0, 0, 0.25], ["B", "8h", 0.3818, 0.8818, 0]], "relaxed_in": "r²SCAN", "starting_structure": "a calculated one from the Alexandria database"}, "values": {"plasma_frequency_eV": 2.46, "rms_fermi_velocity_1e5_m_per_s": 2.06, "resistivity_times_mean_free_path_1e-16_ohm_m2": 18.2, "lowest_plasma_frequency_eV": 2.38, "highest_plasma_frequency_eV": 2.6, "resistivity_times_mean_free_path_along_best_axis_1e-16_ohm_m2": 16.1, "resistivity_times_mean_free_path_along_worst_axis_1e-16_ohm_m2": 19.4, "spin_polarisation_of_current_percent": 13}, "ground_state": {"method": "r²SCAN", "program": "dft", "energy_above_hull_meV_per_atom": 53, "magnetic_order": "ferromagnetic"}, "notes_on_the_results": {"notes": ["The plasma frequency is 2.38 eV in the ab plane and 2.60 along c, with a root mean square of 2.46.", "The resistivity times λ is 19.4 × 10⁻¹⁶ Ω m² in the ab plane and 16.1 along c, with a harmonic mean of 18.2.", "The mean plasma frequency is 1.85 eV for the majority spin and 1.62 eV for the minority spin, which add in squares. In these sums the two spins have 0.37 and 0.21 states per eV and atom, with root-mean-square velocities of 1.93 and 2.26 × 10⁵ m/s. With one relaxation time, the current's spin polarisation is 13%, in favour of the majority spin."]}, "run_times": {"this_property": ["r²SCAN single point with band energies, 8 runs (16 atoms, 600 k-points, spin-polarised): from 23 s (bands at 114 k-points) to 61 s (bands at 320 k-points) on 16 vCPUs (AMD EPYC), summing to 6.0 min.", "BoltzTraP2, band interpolation and Boltzmann transport, 4 runs (16 atoms, 16 bands): from 9 s (50 irreducible k-points) to 17 s (728 irreducible k-points) on 4 vCPUs (Intel Xeon), summing to 44 s.", "Together these used 98 vCPU-minutes."]}}